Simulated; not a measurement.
{"formula": "Li2ScNpO6", "space_group": "R3", "property": "relaxed structure and formation energy", "method": {"name": "r²SCAN", "program": "dft", "known_error": "On compounds of Pa to Cm in our tests, with or without rVV10, it missed over 50 measured formation enthalpies by 0.07 to 0.08 eV per atom and 147 volumes by 2.2% on average."}, "notes": ["A learned potential took the relaxation's first steps, and DFT finished it. No distortion of lower symmetry was looked for, except any that an order of spins or orbitals brings, so the crystal may be unstable against one.", "The values with spin–orbit coupling rest on a further run, with no atom moved. All the others leave it out. With Pa to Cm we haven't tested the coupling's effect on the formation energy against measurement, and it can differ much between functionals and between programs.", "The hull is built from a list of measured and predicted phases of these elements, in the same method. Most of those were relaxed by a learned potential and then loosely by DFT, which in a few left the potential's cell as it was.", "In our tests the cohesive energies of 22 transition metals missed by 0.4 eV per atom on average, and a compound carries its elements' errors in proportion.", "In our tests the cohesive energies of Th to Cm missed by up to 1 eV per atom.", "A label such as Li1 counts that element's sites, in the structure's order.", "The formation energy is relative to bcc Li, hcp Sc (ferromagnetic in r²SCAN, unlike the real metal; the moments lower that metal by about 40 meV per Sc atom), α-Np and O₂ molecules.", "Our list of phases has no other structure of this formula, so none was compared.", "Neptunium has no stable isotope, so this crystal is radioactive.", "Where empty 5f levels set the gap, that in r²SCAN can be far narrower than a hybrid functional's, and we haven't tested it against measurement.", "With spin–orbit coupling a gap in r²SCAN is usually too narrow, so it needn't be nearer the real one than the gap without."], "structure": {"cell": {"a": 5.252, "c": 14.225}, "sites": [["Li", "3a", 0, 0, 0], ["Li", "3a", 0, 0, 0.4888], ["Sc", "3a", 0, 0, 0.2108], ["Np", "3a", 0, 0, 0.7072], ["O", "9b", 0.0334, 0.3383, 0.7832], ["O", "9b", 0.0374, 0.6829, 0.288]], "relaxed_in": "r²SCAN", "before_relaxation": {"source": "a calculated one from the Alexandria database", "space_group": "R3", "cell": {"a": 5.317, "c": 14.355}, "sites": [["Li", "3a", 0, 0, 0], ["Li", "3a", 0, 0, 0.4889], ["Sc", "3a", 0, 0, 0.2102], ["Np", "3a", 0, 0, 0.7065], ["O", "9b", 0.037, 0.3379, 0.7825], ["O", "9b", 0.0411, 0.6869, 0.2873]]}}, "values": {"formation_energy_eV_per_atom": -2.844, "energy_above_hull_meV_per_atom": 67, "cohesive_energy_eV_per_atom": 5.7, "band_gap_eV": 1.25, "gap_is_direct": true, "least_direct_gap_eV": 1.25, "density_g_per_cm3": 5.75, "volume_Å3_per_atom": 11.33, "magnetic_order": "none", "formation_energy_with_spin_orbit_eV_per_atom": -2.887, "band_gap_with_spin_orbit_eV": 1.02, "least_direct_gap_with_spin_orbit_eV": 1.03, "dimensions_of_bonding": 3, "is_polar": true, "nearest_neighbours_Å": {"Li–O": 1.99, "Np–O": 2.01, "Sc–O": 2.08}, "neighbours": {"Li1": "6 O (3 at 2.00 and 3 at 2.34 Å) [LiO₆ octahedron, uneven bonds, angles 75 to 110°]", "Li2": "6 O (3 at 1.99 and 3 at 2.47 Å) [LiO₆ octahedron, uneven bonds, angles 68 to 113°]", "Sc": "6 O (3 at 2.08 and 3 at 2.13 Å) [ScO₆ octahedron, angles 85 to 95°]", "Np": "6 O at 2.01 Å [NpO₆ octahedron, angles 87 to 94°]", "O1": "2 Li at 1.99 and 2.34 Å, 1 Np at 2.01 Å and 1 Sc at 2.13 Å", "O2": "2 Li at 2.00 and 2.47 Å, 1 Np at 2.01 Å and 1 Sc at 2.08 Å"}, "shortest_distances_of_other_pairs_Å": {"Li–Sc": 3.0, "Li–Np": 3.09, "Li–Li": 3.75, "Sc–Np": 3.82}, "lowest_mixture_of_other_formulas": [{"formula": "Li2NpO4", "space_group": "Pnma", "share_of_atoms": 0.7, "formation_energy_eV_per_atom": -2.779, "structure_is_by_analogy": true}, {"formula": "Sc2O3", "space_group": "Ia-3", "share_of_atoms": 0.25, "formation_energy_eV_per_atom": -3.857, "structure_is_from": "the Materials Project"}, {"formula": "O2", "space_group": "C2/m", "share_of_atoms": 0.05, "formation_energy_eV_per_atom": -0.028, "structure_is_from": "the Materials Project"}], "energy_above_that_mixture_meV_per_atom": 67}, "notes_on_the_results": {"notes": ["Through its 6 O, Li1 shares a face with 1 Sc, edges with 3 Np, and corners with 6 Li (Li–O–Li 120 to 124°) and 3 Sc. Through its 6 O, Li2 shares a face with 1 Np, edges with 3 Sc, and corners with 6 Li (Li–O–Li 120 to 124°) and 3 Np. Through its 6 O, Sc shares a face with 1 Li, edges with 3 Li, and corners with 3 Li and 6 Np. Through its 6 O, Np shares a face with 1 Li, edges with 3 Li, and corners with 3 Li and 6 Sc.", "No moments survive from a start with parallel spins.", "The band gap is direct, at a point near k = (0.35, −0.05, 0.7). The conduction bands are as low at the zone-boundary point k = (0.5, 0, 0.5), to within 0.01 eV. Here k is in the reciprocal axes of the conventional cell."]}, "run_times": {"relaxation_and_ground_state": ["The learned potential PET-OMat, first guess at the structure, which DFT may not use (10 atoms): 7 s on 4 vCPUs (Intel Xeon).", "r²SCAN single point, 3 runs (10 atoms): from 8 s (4×4×4 k-mesh) to 58 s (98 k-points, spin-polarised) on 4 vCPUs (Intel Xeon), summing to 91 s.", "r²SCAN single point (10 atoms, 98 k-points, spin-polarised): 12 s on 16 vCPUs (AMD EPYC).", "r²SCAN relaxation (10 atoms, 98 k-points, 9 steps): 85 s on 4 vCPUs (Intel Xeon).", "r²SCAN single point with band energies, 3 runs (10 atoms, 98 k-points): from 17 s (bands at 30 k-points) to 25 s (bands at 92 k-points) on 4 vCPUs (Intel Xeon), summing to 62 s.", "r²SCAN+SOC single point with band energies (10 atoms, 4×4×4 k-mesh, bands at 10 k-points): 67 s on 4 vCPUs (Intel Xeon).", "r²SCAN+SOC single point with band energies (10 atoms, 4×4×4 k-mesh, with a search for the band edges over many further k-points): 72 s on 16 vCPUs (Intel Xeon).", "Together these used 43 vCPU-minutes."]}}